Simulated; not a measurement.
{"formula": "TlCaVCl6", "space_group": "P312", "property": "refractive index and optical absorption", "method": {"name": "r²SCAN+U+rVV10 by independent particles, moved to HSE06's gap, without excitons, local fields, phonons or spin–orbit coupling", "program": "dft", "known_error": "We have no test on magnets, and in our tests on 54 other crystals with direct gaps over 1.2 eV, it missed the refractive index measured below the gap by 3% on average."}, "notes": ["In a magnet one shift for all transitions is crude, and those within an ion's own shell, which colour many such crystals, are missing. If p, d or f levels of Tl form a band edge, spin–orbit coupling mixes them, which can brighten a weak or forbidden transition, though not one that parity forbids, and can shrink the spread between polarisations.", "The onsets share the error of HSE06's gap. In our tests on 44 magnetic insulators of 3d metals, HSE06 missed the measured gap, mostly an edge of absorption, by 0.7 eV on average, and was usually too wide.", "Coordinates of k are in the reciprocal axes of the conventional cell.", "The remaining notes are on the crystal's structure and ground state.", "In our tests on five chlorides and bromides, the gap in r²SCAN with a U was up to 1.5 eV too narrow.", "r²SCAN+U+rVV10 can choose the wrong magnetic order, or give one to a crystal that really has none."], "caution": "The crystal's structure or ground state is in some doubt; see the notes after the results.", "values": {"refractive_index_at_long_wavelengths": 1.8, "electronic_permittivity": 3.23, "refractive_index_at_589_nm": 1.85, "birefringence_at_long_wavelengths": 0.0, "birefringence_at_589_nm": 0.001, "abbe_number": null, "onset_of_direct_absorption_at_1_per_μm_eV": 2.9, "onset_above_band_gap_eV": 0.26, "onset_of_direct_absorption_at_10_per_μm_eV": 4.3, "direct_absorption_at_589_nm_per_μm": 0, "efficiency_of_an_ideal_solar_cell_0.5_μm_thick_by_direct_absorption_percent": 4.8}, "structure": {"cell": {"a": 6.719, "c": 6.679}, "sites": [["Tl", "1a", 0, 0, 0], ["Ca", "1d", "1/3", "2/3", 0.5], ["V", "1f", "2/3", "1/3", 0.5], ["Cl", "6l", 0.3834, 0.0358, 0.7092]], "relaxed_in": "r²SCAN+U+rVV10 (U = 1 eV on V)", "starting_structure": "a calculated one from the Alexandria database"}, "ground_state": {"method": "r²SCAN+U+rVV10", "program": "dft", "energy_above_hull_meV_per_atom": 45, "magnetic_order": "ferromagnetic", "kind_of_order_is_decided_in_this_method": false}, "notes_on_the_results": {"notes": ["Every transition is moved up by 1.26 eV, which makes the least direct gap 2.64 eV, as in HSE06. That is also its band gap.", "The transition across r²SCAN+U+rVV10's least direct gap, at a point near k = (0.33, 0.33, 0.05), is weak: its Kane energy 2|p|²/m is 0.05 eV, as a mean over polarisations (0.07 across c and 0.00 along c). No transition at that point up to 3.0 eV higher has a mean Kane energy of 1 eV.", "Some polarisation reaches 1 per μm at 2.68 eV, and at 2.92 eV all of them do, a spread of 0.24 eV. By axis, it is first reached at 2.68 eV across c and 2.92 eV along c. In between, the strongest absorption falls back to 0.79 per μm, at 2.86 eV.", "Up to 10 eV, the mean ε₂, smoothed by 0.1 eV, has peaks of 0.95 at 4.5 eV, 2.6 at 5.8 eV, 4.4 at 7.3 eV and 3.7 at 8.4 eV.", "The mean index rises by 0.0474 from 656 to 486 nm, for an Abbe number of 17.9, which doesn't count, since the crystal absorbs at or near those wavelengths.", "Sunlight (AM1.5G) offers 4.7 mA/cm² above the band gap of 2.64 eV, of which a film 500 nm thick on a mirror, with no reflection at its front, absorbs 2.3. With only the radiative loss of a perfect absorber with that gap, a film's efficiency would be 4.8%.", "The remaining notes are on the crystal's structure and ground state.", "The magnetic order is undecided, since the lowest states are too close to rank with confidence.", "The gap depends on the order: in r²SCAN+U+rVV10 and on the same k-points, another state, with opposed spins and no net moment, has a gap that is 0.17 eV wider."]}, "run_times": {"this_property": ["HSE06 single point with band energies (9 atoms, 3×3×3 k-mesh, bands at 5 k-points, spin-polarised): 50 s on 16 vCPUs (AMD EPYC).", "r²SCAN+U+rVV10 single point with independent-particle optics (9 atoms, 192 k-points, 97 bands, k·p interpolation between the k-points, spin-polarised): 21 s on 16 vCPUs (AMD EPYC).", "r²SCAN+U+rVV10 single point with independent-particle optics (9 atoms, 192 k-points, 1 k-point for the optics, 25 empty bands, spin-polarised): 18 s on 16 vCPUs (AMD EPYC).", "Together these used 24 vCPU-minutes."]}}